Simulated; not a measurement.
{"series": "O K edges: added H atoms in amorphous InGaZnO₄ (cooled at 3 K/ps)", "what_changes": "the site", "about": "These values are gathered from the members' own records, and the series may have further members that aren't given here. A pair of members is compared in the methods that have both. The methods disagree on it if two put it in opposite orders, each by more than any stated margin, and it's otherwise too close to tell if one is within that margin. Signs are counted likewise. A percentage is null where the mean size is within the margin. Agreement between methods doesn't show that they're right.", "quantities": [{"quantity": "the edge of a hydroxyl's O at charge +1, in eV", "methods_and_checks": ["Plane-wave PAW DFT in VASP 6.6.1, with the potentials In_d, Ga_d_GW, Zn, O and H, at 450 eV, in a periodic amorphous cell of about 72 metal atoms, made self-consistent at the one k-point (¼, ¼, ¼). Each run begins with a rough one in PBEsol, which in a charged cell gives a BRMIX warning, as it starts from neutral atoms. Every run is a single point at a structure that r²SCAN relaxed in our DFT code, in a cell that a learned potential had quenched. A defect's structure is a minimum from a search about one site. It needn't be the lowest there, nor its charge the stable one. The cell has one defect for about 100 O, and a uniform background cancels any charge. Its O are matched to the perfect film's by the least movement, which also names any vacant site, and a distance from the defect is from the nearest of that site and its H. The O K edge is the absorption of X-rays by one O's 1s electron, in the dipole approximation, as the mean of three polarisations. The cell is made self-consistent, without spin, with a whole 1s electron or half of one taken from that O and from the cell, in the meta-GGA r²SCAN or LAK. With that density held, the empty levels are found at four special k-points. A line's energy is its level, plus the cost in total energy of the whole hole in the same functional, plus one constant for each method, which puts crystalline ZnO's highest peak at 537.6 eV, the median of seven published spectra, which span 1.1 eV. Lines are Gaussians, 1 eV wide at half height, and there are no vibrations or excitations of a second electron. Everything is for 528 to 548 eV. The edge is where the cross-section first reaches 0.25 Mb, the mean energy is weighted by it, and a peak is a maximum that stands out by 3% of the highest. An initial-state shift is the depth of r²SCAN's 1s level with no hole, less the mean in the perfect cell. For that, the levels of the half of the atoms that lie furthest from the defect are aligned with the perfect cell's. The O is the hydroxyl's, or at a vacancy the one within 4 Å whose level the vacancy changes most, up or down. It's compared with the O at the same site of the perfect film. A film's spectrum would be the mean over all its O. The initial-state shifts aren't corrected for the charged defect's periodic images or background. In, Ga and Zn count as bonded to O within 2.65, 2.35 and 2.5 Å, and to H within 2.45, 2.2 and 2.25, and H to O within 1.3. At three sites in r²SCAN with a whole hole, a 3×3×3 mesh in place of the four k-points changed the cross-section by 1% on average, and moved the edge and peaks by at most 0.1 eV, though a faint peak can come or go. No larger cell was tried, and no second code has repeated a spectrum. Six measured peaks of crystalline β-Ga₂O₃, In₂O₃ and Mg(OH)₂ were compared with our nearest ones. On the scale that we had fixed beforehand, from the highest peaks of ZnO and MgO, r²SCAN's with a whole hole were 1.0 eV off on average, or 30% of the peaks' spacing, which misses our bar of 15%. That matched different peaks of MgO, so after seeing the spectra we set the scale here on ZnO alone. On it the miss is 0.5 eV (15%) with a whole hole in either functional, which is no fresh test. Half a hole does as well on the oxides, but gives no separate first peak in the hydroxide. The heights weren't checked, and we found no measured spectrum of a film like these or of a defect."], "members": [{"member": "cell 1, site 100, O 99 (InZn2)", "note": "Its form leaves a lasting rearrangement of the film. Its form lies over another that a wider search found at its site.", "r²SCAN, whole hole": 533.7, "r²SCAN, half a hole": 533.73, "LAK, whole hole": 533.75}, {"member": "cell 1, site 100, from a later search, O 81 (In2Ga)", "r²SCAN, whole hole": 533.68, "r²SCAN, half a hole": 533.9, "LAK, whole hole": 533.63}, {"member": "cell 1, site 114, O 109 (InGa)", "note": "Its form leaves a lasting rearrangement of the film. Its form lies over another that a wider search found at its site.", "r²SCAN, whole hole": 533.42, "r²SCAN, half a hole": 533.32, "LAK, whole hole": 533.53}, {"member": "cell 1, site 114, from a later search, O 109 (InGa)", "note": "Its form leaves a lasting rearrangement of the film.", "r²SCAN, whole hole": 533.43, "r²SCAN, half a hole": 533.32, "LAK, whole hole": 533.53}, {"member": "cell 1, site 120, O 88 (In2Zn)", "r²SCAN, whole hole": 533.02, "r²SCAN, half a hole": 532.93, "LAK, whole hole": 533.07}, {"member": "cell 1, site 140, O 152 (InZn)", "note": "Its form leaves a lasting rearrangement of the film.", "r²SCAN, whole hole": 533.37, "r²SCAN, half a hole": 533.43, "LAK, whole hole": 533.43}, {"member": "cell 2, site 106, O 139 (InZn)", "note": "Its form leaves a lasting rearrangement of the film.", "r²SCAN, whole hole": 533.42, "r²SCAN, half a hole": 533.41, "LAK, whole hole": 533.53}, {"member": "cell 2, site 154, O 150 (In3)", "note": "Its form lies over another that a wider search found at its site.", "r²SCAN, whole hole": 533.59, "r²SCAN, half a hole": 533.52, "LAK, whole hole": 533.7}, {"member": "cell 2, site 90, O 165 (Zn2)", "note": "Its form leaves a lasting rearrangement of the film. Its form lies over another that a wider search found at its site.", "r²SCAN, whole hole": 533.23, "r²SCAN, half a hole": 533.46, "LAK, whole hole": 533.23}, {"member": "cell 2, site 92, O 83 (InZn)", "note": "Its form leaves a lasting rearrangement of the film.", "r²SCAN, whole hole": 532.85, "r²SCAN, half a hole": 532.8, "LAK, whole hole": 532.94}, {"member": "cell 3, site 111, O 124 (InGaZn)", "note": "Its form leaves a lasting rearrangement of the film.", "r²SCAN, whole hole": 533.65, "r²SCAN, half a hole": 533.68, "LAK, whole hole": 533.67}, {"member": "cell 3, site 115, O 148 (In2Zn)", "r²SCAN, whole hole": 533.43, "r²SCAN, half a hole": 533.45, "LAK, whole hole": 533.48}, {"member": "cell 3, site 85, O 130 (In2)", "note": "Its form leaves a lasting rearrangement of the film.", "r²SCAN, whole hole": 533.14, "r²SCAN, half a hole": 533.18, "LAK, whole hole": 533.24}, {"member": "cell 4, site 108, O 108 (GaZn)", "r²SCAN, whole hole": 533.89, "r²SCAN, half a hole": 534.13, "LAK, whole hole": 533.93}, {"member": "cell 4, site 151, O 106 (In3)", "r²SCAN, whole hole": 532.75, "r²SCAN, half a hole": 532.64, "LAK, whole hole": 532.86}, {"member": "cell 4, site 88, O 84 (Ga2)", "r²SCAN, whole hole": 533.84, "r²SCAN, half a hole": 533.93, "LAK, whole hole": 533.88}, {"member": "cell 4, site 98, O 94 (In2)", "r²SCAN, whole hole": 533.59, "r²SCAN, half a hole": 533.58, "LAK, whole hole": 533.71}, {"member": "cell 5, site 112, O 142 (InZn2)", "r²SCAN, whole hole": 533.34, "r²SCAN, half a hole": 533.44, "LAK, whole hole": 533.26}, {"member": "cell 5, site 127, O 157 (Ga2)", "r²SCAN, whole hole": 533.24, "r²SCAN, half a hole": 533.47, "LAK, whole hole": 533.24}, {"member": "cell 5, site 73, O 98 (InGaZn)", "note": "Its form lies over another that a wider search found at its site.", "r²SCAN, whole hole": 533.86, "r²SCAN, half a hole": 533.91, "LAK, whole hole": 533.99}, {"member": "cell 5, site 73, from a later search, O 136 (Zn3)", "note": "Its form leaves a lasting rearrangement of the film.", "r²SCAN, whole hole": 533.58, "r²SCAN, half a hole": 533.61, "LAK, whole hole": 533.58}, {"member": "cell 6, site 120, O 120 (In2)", "r²SCAN, whole hole": 532.81, "r²SCAN, half a hole": 532.68, "LAK, whole hole": 532.91}, {"member": "cell 6, site 148, O 79 (GaZn)", "r²SCAN, whole hole": 533.95, "r²SCAN, half a hole": 534.24, "LAK, whole hole": 533.94}, {"member": "cell 6, site 88, O 164 (GaZn2)", "r²SCAN, whole hole": 533.99, "r²SCAN, half a hole": 534.2, "LAK, whole hole": 534.14}, {"member": "cell 6, site 91, O 95 (In2Zn)", "r²SCAN, whole hole": 533.54, "r²SCAN, half a hole": 533.78, "LAK, whole hole": 533.45}, {"member": "cell 7, site 105, O 138 (GaZn2)", "note": "Its form leaves a lasting rearrangement of the film.", "r²SCAN, whole hole": 533.89, "r²SCAN, half a hole": 534.06, "LAK, whole hole": 533.85}, {"member": "cell 7, site 114, O 120 (InZn2)", "note": "Its form leaves a lasting rearrangement of the film.", "r²SCAN, whole hole": 533.95, "r²SCAN, half a hole": 534.0, "LAK, whole hole": 534.01}, {"member": "cell 7, site 75, O 146 (InZn2)", "r²SCAN, whole hole": 534.06, "r²SCAN, half a hole": 534.16, "LAK, whole hole": 534.07}, {"member": "cell 7, site 81, O 135 (InGa)", "r²SCAN, whole hole": 533.5, "r²SCAN, half a hole": 533.59, "LAK, whole hole": 533.49}, {"member": "cell 8, site 120, O 97 (InGaZn)", "r²SCAN, whole hole": 533.11, "r²SCAN, half a hole": 533.66, "LAK, whole hole": 532.9}, {"member": "cell 8, site 156, O 156 (In2Zn)", "r²SCAN, whole hole": 533.52, "r²SCAN, half a hole": 533.52, "LAK, whole hole": 533.56}, {"member": "cell 8, site 166, O 153 (InGa)", "r²SCAN, whole hole": 533.34, "r²SCAN, half a hole": 533.31, "LAK, whole hole": 533.41}, {"member": "cell 8, site 93, O 123 (In2Zn)", "r²SCAN, whole hole": 533.49, "r²SCAN, half a hole": 533.31, "LAK, whole hole": 533.52}], "agreement": {"margin": 0.1, "all methods": {"on_each_member's_sign": {"agree": 33, "disagree": 0}, "on_each_pair's_order": {"agree": 358, "disagree": 33, "too_close_to_tell": 137}}, "r²SCAN, half a hole against r²SCAN, whole hole": {"on_each_member's_sign": {"agree": 33, "disagree": 0}, "on_each_pair's_order": {"agree": 384, "disagree": 21, "too_close_to_tell": 123}, "mean_difference": 0.0661, "mean_absolute_difference_as_percent_of_the_mean_size": 0.0, "mean_absolute_difference_in_changes_between_members_as_percent_of_their_mean_size": 42.1}, "LAK, whole hole against r²SCAN, whole hole": {"on_each_member's_sign": {"agree": 33, "disagree": 0}, "on_each_pair's_order": {"agree": 409, "disagree": 0, "too_close_to_tell": 119}, "mean_difference": 0.0382, "mean_absolute_difference_as_percent_of_the_mean_size": 0.0, "mean_absolute_difference_in_changes_between_members_as_percent_of_their_mean_size": 20.6}}}, {"quantity": "the mean energy of a hydroxyl's O at charge +1, in eV", "methods_and_checks": ["Plane-wave PAW DFT in VASP 6.6.1, with the potentials In_d, Ga_d_GW, Zn, O and H, at 450 eV, in a periodic amorphous cell of about 72 metal atoms, made self-consistent at the one k-point (¼, ¼, ¼). Each run begins with a rough one in PBEsol, which in a charged cell gives a BRMIX warning, as it starts from neutral atoms. Every run is a single point at a structure that r²SCAN relaxed in our DFT code, in a cell that a learned potential had quenched. A defect's structure is a minimum from a search about one site. It needn't be the lowest there, nor its charge the stable one. The cell has one defect for about 100 O, and a uniform background cancels any charge. Its O are matched to the perfect film's by the least movement, which also names any vacant site, and a distance from the defect is from the nearest of that site and its H. The O K edge is the absorption of X-rays by one O's 1s electron, in the dipole approximation, as the mean of three polarisations. The cell is made self-consistent, without spin, with a whole 1s electron or half of one taken from that O and from the cell, in the meta-GGA r²SCAN or LAK. With that density held, the empty levels are found at four special k-points. A line's energy is its level, plus the cost in total energy of the whole hole in the same functional, plus one constant for each method, which puts crystalline ZnO's highest peak at 537.6 eV, the median of seven published spectra, which span 1.1 eV. Lines are Gaussians, 1 eV wide at half height, and there are no vibrations or excitations of a second electron. Everything is for 528 to 548 eV. The edge is where the cross-section first reaches 0.25 Mb, the mean energy is weighted by it, and a peak is a maximum that stands out by 3% of the highest. An initial-state shift is the depth of r²SCAN's 1s level with no hole, less the mean in the perfect cell. For that, the levels of the half of the atoms that lie furthest from the defect are aligned with the perfect cell's. The O is the hydroxyl's, or at a vacancy the one within 4 Å whose level the vacancy changes most, up or down. It's compared with the O at the same site of the perfect film. A film's spectrum would be the mean over all its O. The initial-state shifts aren't corrected for the charged defect's periodic images or background. In, Ga and Zn count as bonded to O within 2.65, 2.35 and 2.5 Å, and to H within 2.45, 2.2 and 2.25, and H to O within 1.3. At three sites in r²SCAN with a whole hole, a 3×3×3 mesh in place of the four k-points changed the cross-section by 1% on average, and moved the edge and peaks by at most 0.1 eV, though a faint peak can come or go. No larger cell was tried, and no second code has repeated a spectrum. Six measured peaks of crystalline β-Ga₂O₃, In₂O₃ and Mg(OH)₂ were compared with our nearest ones. On the scale that we had fixed beforehand, from the highest peaks of ZnO and MgO, r²SCAN's with a whole hole were 1.0 eV off on average, or 30% of the peaks' spacing, which misses our bar of 15%. That matched different peaks of MgO, so after seeing the spectra we set the scale here on ZnO alone. On it the miss is 0.5 eV (15%) with a whole hole in either functional, which is no fresh test. Half a hole does as well on the oxides, but gives no separate first peak in the hydroxide. The heights weren't checked, and we found no measured spectrum of a film like these or of a defect."], "members": [{"member": "cell 1, site 100, O 99 (InZn2)", "note": "Its form leaves a lasting rearrangement of the film. Its form lies over another that a wider search found at its site.", "r²SCAN, whole hole": 539.51, "r²SCAN, half a hole": 540.24, "LAK, whole hole": 539.51}, {"member": "cell 1, site 100, from a later search, O 81 (In2Ga)", "r²SCAN, whole hole": 538.94, "r²SCAN, half a hole": 539.74, "LAK, whole hole": 538.89}, {"member": "cell 1, site 114, O 109 (InGa)", "note": "Its form leaves a lasting rearrangement of the film. Its form lies over another that a wider search found at its site.", "r²SCAN, whole hole": 539.64, "r²SCAN, half a hole": 540.36, "LAK, whole hole": 539.66}, {"member": "cell 1, site 114, from a later search, O 109 (InGa)", "note": "Its form leaves a lasting rearrangement of the film.", "r²SCAN, whole hole": 539.68, "r²SCAN, half a hole": 540.41, "LAK, whole hole": 539.7}, {"member": "cell 1, site 120, O 88 (In2Zn)", "r²SCAN, whole hole": 539.09, "r²SCAN, half a hole": 539.64, "LAK, whole hole": 539.03}, {"member": "cell 1, site 140, O 152 (InZn)", "note": "Its form leaves a lasting rearrangement of the film.", "r²SCAN, whole hole": 539.36, "r²SCAN, half a hole": 540.05, "LAK, whole hole": 539.32}, {"member": "cell 2, site 106, O 139 (InZn)", "note": "Its form leaves a lasting rearrangement of the film.", "r²SCAN, whole hole": 538.93, "r²SCAN, half a hole": 539.68, "LAK, whole hole": 538.96}, {"member": "cell 2, site 154, O 150 (In3)", "note": "Its form lies over another that a wider search found at its site.", "r²SCAN, whole hole": 539.29, "r²SCAN, half a hole": 539.96, "LAK, whole hole": 539.32}, {"member": "cell 2, site 90, O 165 (Zn2)", "note": "Its form leaves a lasting rearrangement of the film. Its form lies over another that a wider search found at its site.", "r²SCAN, whole hole": 539.41, "r²SCAN, half a hole": 540.12, "LAK, whole hole": 539.36}, {"member": "cell 2, site 92, O 83 (InZn)", "note": "Its form leaves a lasting rearrangement of the film.", "r²SCAN, whole hole": 539.61, "r²SCAN, half a hole": 540.23, "LAK, whole hole": 539.6}, {"member": "cell 3, site 111, O 124 (InGaZn)", "note": "Its form leaves a lasting rearrangement of the film.", "r²SCAN, whole hole": 539.17, "r²SCAN, half a hole": 539.84, "LAK, whole hole": 539.16}, {"member": "cell 3, site 115, O 148 (In2Zn)", "r²SCAN, whole hole": 538.99, "r²SCAN, half a hole": 539.65, "LAK, whole hole": 538.99}, {"member": "cell 3, site 85, O 130 (In2)", "note": "Its form leaves a lasting rearrangement of the film.", "r²SCAN, whole hole": 539.18, "r²SCAN, half a hole": 539.89, "LAK, whole hole": 539.18}, {"member": "cell 4, site 108, O 108 (GaZn)", "r²SCAN, whole hole": 539.51, "r²SCAN, half a hole": 540.28, "LAK, whole hole": 539.51}, {"member": "cell 4, site 151, O 106 (In3)", "r²SCAN, whole hole": 539.64, "r²SCAN, half a hole": 540.19, "LAK, whole hole": 539.67}, {"member": "cell 4, site 88, O 84 (Ga2)", "r²SCAN, whole hole": 539.66, "r²SCAN, half a hole": 540.4, "LAK, whole hole": 539.67}, {"member": "cell 4, site 98, O 94 (In2)", "r²SCAN, whole hole": 539.4, "r²SCAN, half a hole": 540.08, "LAK, whole hole": 539.41}, {"member": "cell 5, site 112, O 142 (InZn2)", "r²SCAN, whole hole": 539.18, "r²SCAN, half a hole": 539.88, "LAK, whole hole": 539.11}, {"member": "cell 5, site 127, O 157 (Ga2)", "r²SCAN, whole hole": 539.56, "r²SCAN, half a hole": 540.34, "LAK, whole hole": 539.58}, {"member": "cell 5, site 73, O 98 (InGaZn)", "note": "Its form lies over another that a wider search found at its site.", "r²SCAN, whole hole": 539.6, "r²SCAN, half a hole": 540.28, "LAK, whole hole": 539.64}, {"member": "cell 5, site 73, from a later search, O 136 (Zn3)", "note": "Its form leaves a lasting rearrangement of the film.", "r²SCAN, whole hole": 540.03, "r²SCAN, half a hole": 540.74, "LAK, whole hole": 540.02}, {"member": "cell 6, site 120, O 120 (In2)", "r²SCAN, whole hole": 539.2, "r²SCAN, half a hole": 539.82, "LAK, whole hole": 539.21}, {"member": "cell 6, site 148, O 79 (GaZn)", "r²SCAN, whole hole": 539.63, "r²SCAN, half a hole": 540.43, "LAK, whole hole": 539.57}, {"member": "cell 6, site 88, O 164 (GaZn2)", "r²SCAN, whole hole": 539.97, "r²SCAN, half a hole": 540.78, "LAK, whole hole": 540.03}, {"member": "cell 6, site 91, O 95 (In2Zn)", "r²SCAN, whole hole": 539.22, "r²SCAN, half a hole": 539.92, "LAK, whole hole": 539.19}, {"member": "cell 7, site 105, O 138 (GaZn2)", "note": "Its form leaves a lasting rearrangement of the film.", "r²SCAN, whole hole": 539.44, "r²SCAN, half a hole": 540.17, "LAK, whole hole": 539.41}, {"member": "cell 7, site 114, O 120 (InZn2)", "note": "Its form leaves a lasting rearrangement of the film.", "r²SCAN, whole hole": 539.45, "r²SCAN, half a hole": 540.18, "LAK, whole hole": 539.45}, {"member": "cell 7, site 75, O 146 (InZn2)", "r²SCAN, whole hole": 539.49, "r²SCAN, half a hole": 540.22, "LAK, whole hole": 539.49}, {"member": "cell 7, site 81, O 135 (InGa)", "r²SCAN, whole hole": 539.56, "r²SCAN, half a hole": 540.33, "LAK, whole hole": 539.55}, {"member": "cell 8, site 120, O 97 (InGaZn)", "r²SCAN, whole hole": 539.16, "r²SCAN, half a hole": 539.92, "LAK, whole hole": 539.12}, {"member": "cell 8, site 156, O 156 (In2Zn)", "r²SCAN, whole hole": 539.41, "r²SCAN, half a hole": 540.05, "LAK, whole hole": 539.39}, {"member": "cell 8, site 166, O 153 (InGa)", "r²SCAN, whole hole": 539.55, "r²SCAN, half a hole": 540.25, "LAK, whole hole": 539.58}, {"member": "cell 8, site 93, O 123 (In2Zn)", "r²SCAN, whole hole": 539.18, "r²SCAN, half a hole": 539.82, "LAK, whole hole": 539.15}], "agreement": {"margin": 0.1, "all methods": {"on_each_member's_sign": {"agree": 33, "disagree": 0}, "on_each_pair's_order": {"agree": 374, "disagree": 1, "too_close_to_tell": 153}}, "r²SCAN, half a hole against r²SCAN, whole hole": {"on_each_member's_sign": {"agree": 33, "disagree": 0}, "on_each_pair's_order": {"agree": 384, "disagree": 0, "too_close_to_tell": 144}, "mean_difference": 0.705, "mean_absolute_difference_as_percent_of_the_mean_size": 0.1, "mean_absolute_difference_in_changes_between_members_as_percent_of_their_mean_size": 23.7}, "LAK, whole hole against r²SCAN, whole hole": {"on_each_member's_sign": {"agree": 33, "disagree": 0}, "on_each_pair's_order": {"agree": 396, "disagree": 0, "too_close_to_tell": 132}, "mean_difference": -0.00636, "mean_absolute_difference_as_percent_of_the_mean_size": 0.0, "mean_absolute_difference_in_changes_between_members_as_percent_of_their_mean_size": 12.2}}}, {"quantity": "the change from the perfect film in the edge of a hydroxyl's O at charge +1, in eV", "methods_and_checks": ["Plane-wave PAW DFT in VASP 6.6.1, with the potentials In_d, Ga_d_GW, Zn, O and H, at 450 eV, in a periodic amorphous cell of about 72 metal atoms, made self-consistent at the one k-point (¼, ¼, ¼). Each run begins with a rough one in PBEsol, which in a charged cell gives a BRMIX warning, as it starts from neutral atoms. Every run is a single point at a structure that r²SCAN relaxed in our DFT code, in a cell that a learned potential had quenched. A defect's structure is a minimum from a search about one site. It needn't be the lowest there, nor its charge the stable one. The cell has one defect for about 100 O, and a uniform background cancels any charge. Its O are matched to the perfect film's by the least movement, which also names any vacant site, and a distance from the defect is from the nearest of that site and its H. The O K edge is the absorption of X-rays by one O's 1s electron, in the dipole approximation, as the mean of three polarisations. The cell is made self-consistent, without spin, with a whole 1s electron or half of one taken from that O and from the cell, in the meta-GGA r²SCAN or LAK. With that density held, the empty levels are found at four special k-points. A line's energy is its level, plus the cost in total energy of the whole hole in the same functional, plus one constant for each method, which puts crystalline ZnO's highest peak at 537.6 eV, the median of seven published spectra, which span 1.1 eV. Lines are Gaussians, 1 eV wide at half height, and there are no vibrations or excitations of a second electron. Everything is for 528 to 548 eV. The edge is where the cross-section first reaches 0.25 Mb, the mean energy is weighted by it, and a peak is a maximum that stands out by 3% of the highest. An initial-state shift is the depth of r²SCAN's 1s level with no hole, less the mean in the perfect cell. For that, the levels of the half of the atoms that lie furthest from the defect are aligned with the perfect cell's. The O is the hydroxyl's, or at a vacancy the one within 4 Å whose level the vacancy changes most, up or down. It's compared with the O at the same site of the perfect film. A film's spectrum would be the mean over all its O. The initial-state shifts aren't corrected for the charged defect's periodic images or background. In, Ga and Zn count as bonded to O within 2.65, 2.35 and 2.5 Å, and to H within 2.45, 2.2 and 2.25, and H to O within 1.3. At three sites in r²SCAN with a whole hole, a 3×3×3 mesh in place of the four k-points changed the cross-section by 1% on average, and moved the edge and peaks by at most 0.1 eV, though a faint peak can come or go. No larger cell was tried, and no second code has repeated a spectrum. Six measured peaks of crystalline β-Ga₂O₃, In₂O₃ and Mg(OH)₂ were compared with our nearest ones. On the scale that we had fixed beforehand, from the highest peaks of ZnO and MgO, r²SCAN's with a whole hole were 1.0 eV off on average, or 30% of the peaks' spacing, which misses our bar of 15%. That matched different peaks of MgO, so after seeing the spectra we set the scale here on ZnO alone. On it the miss is 0.5 eV (15%) with a whole hole in either functional, which is no fresh test. Half a hole does as well on the oxides, but gives no separate first peak in the hydroxide. The heights weren't checked, and we found no measured spectrum of a film like these or of a defect."], "members": [{"member": "cell 1, site 100, O 99 (InZn2)", "note": "Its form leaves a lasting rearrangement of the film. Its form lies over another that a wider search found at its site.", "r²SCAN, whole hole": 2.13, "r²SCAN, half a hole": 2.33, "LAK, whole hole": 2.27}, {"member": "cell 1, site 100, from a later search, O 81 (In2Ga)", "r²SCAN, whole hole": 1.87, "r²SCAN, half a hole": 2.14, "LAK, whole hole": 1.84}, {"member": "cell 1, site 114, O 109 (InGa)", "note": "Its form leaves a lasting rearrangement of the film. Its form lies over another that a wider search found at its site.", "r²SCAN, whole hole": 1.74, "r²SCAN, half a hole": 1.75, "LAK, whole hole": 1.89}, {"member": "cell 1, site 114, from a later search, O 109 (InGa)", "note": "Its form leaves a lasting rearrangement of the film.", "r²SCAN, whole hole": 1.74, "r²SCAN, half a hole": 1.76, "LAK, whole hole": 1.89}, {"member": "cell 1, site 120, O 88 (In2Zn)", "r²SCAN, whole hole": 2.03, "r²SCAN, half a hole": 2.15, "LAK, whole hole": 2.15}, {"member": "cell 1, site 140, O 152 (InZn)", "note": "Its form leaves a lasting rearrangement of the film.", "r²SCAN, whole hole": 1.54, "r²SCAN, half a hole": 1.56, "LAK, whole hole": 1.61}, {"member": "cell 2, site 106, O 139 (InZn)", "note": "Its form leaves a lasting rearrangement of the film.", "r²SCAN, whole hole": 1.39, "r²SCAN, half a hole": 1.46, "LAK, whole hole": 1.55}, {"member": "cell 2, site 154, O 150 (In3)", "note": "Its form lies over another that a wider search found at its site.", "r²SCAN, whole hole": 2.13, "r²SCAN, half a hole": 2.23, "LAK, whole hole": 2.26}, {"member": "cell 2, site 90, O 165 (Zn2)", "note": "Its form leaves a lasting rearrangement of the film. Its form lies over another that a wider search found at its site.", "r²SCAN, whole hole": 2.05, "r²SCAN, half a hole": 2.48, "LAK, whole hole": 2.15}, {"member": "cell 2, site 92, O 83 (InZn)", "note": "Its form leaves a lasting rearrangement of the film.", "r²SCAN, whole hole": 1.49, "r²SCAN, half a hole": 1.56, "LAK, whole hole": 1.64}, {"member": "cell 3, site 111, O 124 (InGaZn)", "note": "Its form leaves a lasting rearrangement of the film.", "r²SCAN, whole hole": 1.61, "r²SCAN, half a hole": 1.7, "LAK, whole hole": 1.7}, {"member": "cell 3, site 115, O 148 (In2Zn)", "r²SCAN, whole hole": 1.81, "r²SCAN, half a hole": 1.91, "LAK, whole hole": 1.93}, {"member": "cell 3, site 85, O 130 (In2)", "note": "Its form leaves a lasting rearrangement of the film.", "r²SCAN, whole hole": 1.68, "r²SCAN, half a hole": 1.8, "LAK, whole hole": 1.81}, {"member": "cell 4, site 108, O 108 (GaZn)", "r²SCAN, whole hole": 1.29, "r²SCAN, half a hole": 1.54, "LAK, whole hole": 1.41}, {"member": "cell 4, site 151, O 106 (In3)", "r²SCAN, whole hole": 1.51, "r²SCAN, half a hole": 1.5, "LAK, whole hole": 1.63}, {"member": "cell 4, site 88, O 84 (Ga2)", "r²SCAN, whole hole": 1.61, "r²SCAN, half a hole": 1.75, "LAK, whole hole": 1.68}, {"member": "cell 4, site 98, O 94 (In2)", "r²SCAN, whole hole": 2.36, "r²SCAN, half a hole": 2.44, "LAK, whole hole": 2.48}, {"member": "cell 5, site 112, O 142 (InZn2)", "r²SCAN, whole hole": 1.64, "r²SCAN, half a hole": 1.97, "LAK, whole hole": 1.7}, {"member": "cell 5, site 127, O 157 (Ga2)", "r²SCAN, whole hole": 1.29, "r²SCAN, half a hole": 1.3, "LAK, whole hole": 1.4}, {"member": "cell 5, site 73, O 98 (InGaZn)", "note": "Its form lies over another that a wider search found at its site.", "r²SCAN, whole hole": 1.66, "r²SCAN, half a hole": 1.74, "LAK, whole hole": 1.77}, {"member": "cell 5, site 73, from a later search, O 136 (Zn3)", "note": "Its form leaves a lasting rearrangement of the film.", "r²SCAN, whole hole": 1.33, "r²SCAN, half a hole": 1.43, "LAK, whole hole": 1.39}, {"member": "cell 6, site 120, O 120 (In2)", "r²SCAN, whole hole": 1.51, "r²SCAN, half a hole": 1.58, "LAK, whole hole": 1.64}, {"member": "cell 6, site 148, O 79 (GaZn)", "r²SCAN, whole hole": 2.23, "r²SCAN, half a hole": 2.4, "LAK, whole hole": 2.32}, {"member": "cell 6, site 88, O 164 (GaZn2)", "r²SCAN, whole hole": 1.66, "r²SCAN, half a hole": 1.9, "LAK, whole hole": 1.86}, {"member": "cell 6, site 91, O 95 (In2Zn)", "r²SCAN, whole hole": 1.78, "r²SCAN, half a hole": 1.96, "LAK, whole hole": 1.74}, {"member": "cell 7, site 105, O 138 (GaZn2)", "note": "Its form leaves a lasting rearrangement of the film.", "r²SCAN, whole hole": 1.78, "r²SCAN, half a hole": 1.97, "LAK, whole hole": 1.8}, {"member": "cell 7, site 114, O 120 (InZn2)", "note": "Its form leaves a lasting rearrangement of the film.", "r²SCAN, whole hole": 1.86, "r²SCAN, half a hole": 1.99, "LAK, whole hole": 1.96}, {"member": "cell 7, site 75, O 146 (InZn2)", "r²SCAN, whole hole": 1.46, "r²SCAN, half a hole": 1.57, "LAK, whole hole": 1.57}, {"member": "cell 7, site 81, O 135 (InGa)", "r²SCAN, whole hole": 2.74, "r²SCAN, half a hole": 2.69, "LAK, whole hole": 2.86}, {"member": "cell 8, site 120, O 97 (InGaZn)", "r²SCAN, whole hole": 1.12, "r²SCAN, half a hole": 1.75, "LAK, whole hole": 0.97}, {"member": "cell 8, site 156, O 156 (In2Zn)", "r²SCAN, whole hole": 1.94, "r²SCAN, half a hole": 2.14, "LAK, whole hole": 2.01}, {"member": "cell 8, site 166, O 153 (InGa)", "r²SCAN, whole hole": 1.6, "r²SCAN, half a hole": 1.69, "LAK, whole hole": 1.71}, {"member": "cell 8, site 93, O 123 (In2Zn)", "r²SCAN, whole hole": 2.11, "r²SCAN, half a hole": 2.07, "LAK, whole hole": 2.2}], "agreement": {"margin": 0.1, "all methods": {"on_each_member's_sign": {"agree": 33, "disagree": 0}, "on_each_pair's_order": {"agree": 364, "disagree": 18, "too_close_to_tell": 146}}, "r²SCAN, half a hole against r²SCAN, whole hole": {"on_each_member's_sign": {"agree": 33, "disagree": 0}, "on_each_pair's_order": {"agree": 388, "disagree": 9, "too_close_to_tell": 131}, "mean_difference": 0.137, "mean_absolute_difference_as_percent_of_the_mean_size": 8.2, "mean_absolute_difference_in_changes_between_members_as_percent_of_their_mean_size": 36.7}, "LAK, whole hole against r²SCAN, whole hole": {"on_each_member's_sign": {"agree": 33, "disagree": 0}, "on_each_pair's_order": {"agree": 405, "disagree": 1, "too_close_to_tell": 122}, "mean_difference": 0.0939, "mean_absolute_difference_as_percent_of_the_mean_size": 6.1, "mean_absolute_difference_in_changes_between_members_as_percent_of_their_mean_size": 16.8}}}, {"quantity": "the change from the perfect film in the mean energy of a hydroxyl's O at charge +1, in eV", "methods_and_checks": ["Plane-wave PAW DFT in VASP 6.6.1, with the potentials In_d, Ga_d_GW, Zn, O and H, at 450 eV, in a periodic amorphous cell of about 72 metal atoms, made self-consistent at the one k-point (¼, ¼, ¼). Each run begins with a rough one in PBEsol, which in a charged cell gives a BRMIX warning, as it starts from neutral atoms. Every run is a single point at a structure that r²SCAN relaxed in our DFT code, in a cell that a learned potential had quenched. A defect's structure is a minimum from a search about one site. It needn't be the lowest there, nor its charge the stable one. The cell has one defect for about 100 O, and a uniform background cancels any charge. Its O are matched to the perfect film's by the least movement, which also names any vacant site, and a distance from the defect is from the nearest of that site and its H. The O K edge is the absorption of X-rays by one O's 1s electron, in the dipole approximation, as the mean of three polarisations. The cell is made self-consistent, without spin, with a whole 1s electron or half of one taken from that O and from the cell, in the meta-GGA r²SCAN or LAK. With that density held, the empty levels are found at four special k-points. A line's energy is its level, plus the cost in total energy of the whole hole in the same functional, plus one constant for each method, which puts crystalline ZnO's highest peak at 537.6 eV, the median of seven published spectra, which span 1.1 eV. Lines are Gaussians, 1 eV wide at half height, and there are no vibrations or excitations of a second electron. Everything is for 528 to 548 eV. The edge is where the cross-section first reaches 0.25 Mb, the mean energy is weighted by it, and a peak is a maximum that stands out by 3% of the highest. An initial-state shift is the depth of r²SCAN's 1s level with no hole, less the mean in the perfect cell. For that, the levels of the half of the atoms that lie furthest from the defect are aligned with the perfect cell's. The O is the hydroxyl's, or at a vacancy the one within 4 Å whose level the vacancy changes most, up or down. It's compared with the O at the same site of the perfect film. A film's spectrum would be the mean over all its O. The initial-state shifts aren't corrected for the charged defect's periodic images or background. In, Ga and Zn count as bonded to O within 2.65, 2.35 and 2.5 Å, and to H within 2.45, 2.2 and 2.25, and H to O within 1.3. At three sites in r²SCAN with a whole hole, a 3×3×3 mesh in place of the four k-points changed the cross-section by 1% on average, and moved the edge and peaks by at most 0.1 eV, though a faint peak can come or go. No larger cell was tried, and no second code has repeated a spectrum. Six measured peaks of crystalline β-Ga₂O₃, In₂O₃ and Mg(OH)₂ were compared with our nearest ones. On the scale that we had fixed beforehand, from the highest peaks of ZnO and MgO, r²SCAN's with a whole hole were 1.0 eV off on average, or 30% of the peaks' spacing, which misses our bar of 15%. That matched different peaks of MgO, so after seeing the spectra we set the scale here on ZnO alone. On it the miss is 0.5 eV (15%) with a whole hole in either functional, which is no fresh test. Half a hole does as well on the oxides, but gives no separate first peak in the hydroxide. The heights weren't checked, and we found no measured spectrum of a film like these or of a defect."], "members": [{"member": "cell 1, site 100, O 99 (InZn2)", "note": "Its form leaves a lasting rearrangement of the film. Its form lies over another that a wider search found at its site.", "r²SCAN, whole hole": 0.9, "r²SCAN, half a hole": 1.4, "LAK, whole hole": 0.95}, {"member": "cell 1, site 100, from a later search, O 81 (In2Ga)", "r²SCAN, whole hole": 0.76, "r²SCAN, half a hole": 1.23, "LAK, whole hole": 0.76}, {"member": "cell 1, site 114, O 109 (InGa)", "note": "Its form leaves a lasting rearrangement of the film. Its form lies over another that a wider search found at its site.", "r²SCAN, whole hole": 1.27, "r²SCAN, half a hole": 1.75, "LAK, whole hole": 1.31}, {"member": "cell 1, site 114, from a later search, O 109 (InGa)", "note": "Its form leaves a lasting rearrangement of the film.", "r²SCAN, whole hole": 1.32, "r²SCAN, half a hole": 1.8, "LAK, whole hole": 1.35}, {"member": "cell 1, site 120, O 88 (In2Zn)", "r²SCAN, whole hole": 0.76, "r²SCAN, half a hole": 1.27, "LAK, whole hole": 0.74}, {"member": "cell 1, site 140, O 152 (InZn)", "note": "Its form leaves a lasting rearrangement of the film.", "r²SCAN, whole hole": 0.83, "r²SCAN, half a hole": 1.22, "LAK, whole hole": 0.84}, {"member": "cell 2, site 106, O 139 (InZn)", "note": "Its form leaves a lasting rearrangement of the film.", "r²SCAN, whole hole": 0.54, "r²SCAN, half a hole": 1.05, "LAK, whole hole": 0.58}, {"member": "cell 2, site 154, O 150 (In3)", "note": "Its form lies over another that a wider search found at its site.", "r²SCAN, whole hole": 0.89, "r²SCAN, half a hole": 1.36, "LAK, whole hole": 0.93}, {"member": "cell 2, site 90, O 165 (Zn2)", "note": "Its form leaves a lasting rearrangement of the film. Its form lies over another that a wider search found at its site.", "r²SCAN, whole hole": 0.89, "r²SCAN, half a hole": 1.61, "LAK, whole hole": 0.89}, {"member": "cell 2, site 92, O 83 (InZn)", "note": "Its form leaves a lasting rearrangement of the film.", "r²SCAN, whole hole": 0.92, "r²SCAN, half a hole": 1.4, "LAK, whole hole": 0.96}, {"member": "cell 3, site 111, O 124 (InGaZn)", "note": "Its form leaves a lasting rearrangement of the film.", "r²SCAN, whole hole": 0.86, "r²SCAN, half a hole": 1.33, "LAK, whole hole": 0.91}, {"member": "cell 3, site 115, O 148 (In2Zn)", "r²SCAN, whole hole": 0.56, "r²SCAN, half a hole": 0.99, "LAK, whole hole": 0.58}, {"member": "cell 3, site 85, O 130 (In2)", "note": "Its form leaves a lasting rearrangement of the film.", "r²SCAN, whole hole": 0.95, "r²SCAN, half a hole": 1.46, "LAK, whole hole": 0.99}, {"member": "cell 4, site 108, O 108 (GaZn)", "r²SCAN, whole hole": 1.11, "r²SCAN, half a hole": 1.51, "LAK, whole hole": 1.15}, {"member": "cell 4, site 151, O 106 (In3)", "r²SCAN, whole hole": 1.25, "r²SCAN, half a hole": 1.71, "LAK, whole hole": 1.28}, {"member": "cell 4, site 88, O 84 (Ga2)", "r²SCAN, whole hole": 0.95, "r²SCAN, half a hole": 1.35, "LAK, whole hole": 1.01}, {"member": "cell 4, site 98, O 94 (In2)", "r²SCAN, whole hole": 1.3, "r²SCAN, half a hole": 1.9, "LAK, whole hole": 1.34}, {"member": "cell 5, site 112, O 142 (InZn2)", "r²SCAN, whole hole": 0.67, "r²SCAN, half a hole": 1.12, "LAK, whole hole": 0.63}, {"member": "cell 5, site 127, O 157 (Ga2)", "r²SCAN, whole hole": 0.74, "r²SCAN, half a hole": 1.07, "LAK, whole hole": 0.8}, {"member": "cell 5, site 73, O 98 (InGaZn)", "note": "Its form lies over another that a wider search found at its site.", "r²SCAN, whole hole": 1.1, "r²SCAN, half a hole": 1.48, "LAK, whole hole": 1.16}, {"member": "cell 5, site 73, from a later search, O 136 (Zn3)", "note": "Its form leaves a lasting rearrangement of the film.", "r²SCAN, whole hole": 1.22, "r²SCAN, half a hole": 1.67, "LAK, whole hole": 1.27}, {"member": "cell 6, site 120, O 120 (In2)", "r²SCAN, whole hole": 0.72, "r²SCAN, half a hole": 1.14, "LAK, whole hole": 0.74}, {"member": "cell 6, site 148, O 79 (GaZn)", "r²SCAN, whole hole": 1.23, "r²SCAN, half a hole": 1.68, "LAK, whole hole": 1.27}, {"member": "cell 6, site 88, O 164 (GaZn2)", "r²SCAN, whole hole": 0.93, "r²SCAN, half a hole": 1.32, "LAK, whole hole": 1.02}, {"member": "cell 6, site 91, O 95 (In2Zn)", "r²SCAN, whole hole": 0.73, "r²SCAN, half a hole": 1.12, "LAK, whole hole": 0.74}, {"member": "cell 7, site 105, O 138 (GaZn2)", "note": "Its form leaves a lasting rearrangement of the film.", "r²SCAN, whole hole": 0.79, "r²SCAN, half a hole": 1.2, "LAK, whole hole": 0.8}, {"member": "cell 7, site 114, O 120 (InZn2)", "note": "Its form leaves a lasting rearrangement of the film.", "r²SCAN, whole hole": 1.08, "r²SCAN, half a hole": 1.59, "LAK, whole hole": 1.15}, {"member": "cell 7, site 75, O 146 (InZn2)", "r²SCAN, whole hole": 0.88, "r²SCAN, half a hole": 1.25, "LAK, whole hole": 0.93}, {"member": "cell 7, site 81, O 135 (InGa)", "r²SCAN, whole hole": 1.26, "r²SCAN, half a hole": 1.86, "LAK, whole hole": 1.32}, {"member": "cell 8, site 120, O 97 (InGaZn)", "r²SCAN, whole hole": 0.45, "r²SCAN, half a hole": 0.91, "LAK, whole hole": 0.42}, {"member": "cell 8, site 156, O 156 (In2Zn)", "r²SCAN, whole hole": 1.19, "r²SCAN, half a hole": 1.67, "LAK, whole hole": 1.19}, {"member": "cell 8, site 166, O 153 (InGa)", "r²SCAN, whole hole": 1.21, "r²SCAN, half a hole": 1.62, "LAK, whole hole": 1.25}, {"member": "cell 8, site 93, O 123 (In2Zn)", "r²SCAN, whole hole": 0.92, "r²SCAN, half a hole": 1.44, "LAK, whole hole": 0.98}], "agreement": {"margin": 0.1, "all methods": {"on_each_member's_sign": {"agree": 33, "disagree": 0}, "on_each_pair's_order": {"agree": 366, "disagree": 3, "too_close_to_tell": 159}}, "r²SCAN, half a hole against r²SCAN, whole hole": {"on_each_member's_sign": {"agree": 33, "disagree": 0}, "on_each_pair's_order": {"agree": 370, "disagree": 1, "too_close_to_tell": 157}, "mean_difference": 0.464, "mean_absolute_difference_as_percent_of_the_mean_size": 49.1, "mean_absolute_difference_in_changes_between_members_as_percent_of_their_mean_size": 29.4}, "LAK, whole hole against r²SCAN, whole hole": {"on_each_member's_sign": {"agree": 33, "disagree": 0}, "on_each_pair's_order": {"agree": 395, "disagree": 0, "too_close_to_tell": 133}, "mean_difference": 0.0321, "mean_absolute_difference_as_percent_of_the_mean_size": 4.0, "mean_absolute_difference_in_changes_between_members_as_percent_of_their_mean_size": 11.7}}}]}